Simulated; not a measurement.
{"formula": "YNpCl6", "space_group": "C2", "property": "magnetic ordering temperature, exchange couplings and magnons", "method": {"name": "r²SCAN+rVV10 fit to collinear orders' energies, with a classical Monte Carlo", "program": "The DFT code and UppASD 6.0.2", "known_error": "Our tests had too few crystals with such spins to give its error."}, "notes": ["These values belong to the calculated collinear order, which may well not be the real one, and another order would have others.", "The couplings are from the energies of collinear orders, with the relaxed crystal held. 16 runs were made, in cells of up to 32 atoms. The k-meshes have 10 to 24 points.", "The Curie–Weiss temperature is much rougher than an ordering temperature, and can have the wrong sign where couplings compete.", "With the same couplings, quantum spins S would have mean-field and Curie–Weiss temperatures (S + 1)/S times as large as these classical ones.", "The remaining notes are on the crystal's structure and ground state.", "A partly filled 5f shell has several states in r²SCAN, and a calculation can end in one that is up to 0.1 eV per atom above the lowest, with another gap and another ranking of the magnetic orders.", "The ground state's moments on neptunium are the spins alone, without the orbital moments that spin–orbit coupling brings. The real moments on neptunium, and their order, may be quite different, or they may vanish.", "r²SCAN puts the filled 5f levels of neptunium too high and the empty ones too low, so the real gap may be much wider than r²SCAN's, as it was by 1.5 to 2 eV in our tests of three dioxides.", "With spin–orbit coupling a gap in r²SCAN+rVV10 is usually too narrow, so it needn't be nearer the real one than the gap without.", "r²SCAN+rVV10 can choose the wrong magnetic order, or give one to a crystal that really has none."], "caution": "Some of these results are doubtful; see the notes after them.", "values": {"curie_temperature_K": null}, "structure": {"cell": {"a": 6.962, "b": 12.316, "c": 6.273, "beta": 111.9}, "sites": [["Y", "2a", 0, 0, 0], ["Np", "2a", 0, 0.3282, 0], ["Cl", "4c", 0.2222, 0.1583, 0.2589], ["Cl", "4c", 0.2381, 0.9901, 0.7572], ["Cl", "4c", 0.2488, 0.3477, 0.7476]], "relaxed_in": "r²SCAN+rVV10", "starting_structure": "a calculated one from the Open Quantum Materials Database"}, "ground_state": {"method": "r²SCAN+rVV10", "program": "dft", "energy_above_hull_meV_per_atom": 88, "magnetic_order": "ferromagnetic", "kind_of_order_is_decided_in_this_method": false}, "notes_on_the_results": {"notes": ["Because of the f moments of Np, none of the figures below is given as a value.", "They are fitted to E = −Σ J e·e over pairs of unit vectors, so a positive J favours parallel spins. There are 5 couplings, out to 8.5 Å, which take in those of longer bonds. The fit misses the energies by 0.00 meV per spin, where those energies span 0.14 meV per spin. The spins are Np 4.0 μB, by the orders' net moments. Spin–orbit coupling is left out, and the functional describes the f moments of Np badly, so what follows may be far from the truth.", "The chief couplings in meV, each with the first atom's number of such neighbours: Np–Np +0.03 (2 at 6.27 Å), −0.02 (2 at 6.96 Å), +0.02 (4 at 7.07 Å), −0.01 (2 at 7.43 Å), +0.01 (4 at 8.55 Å).", "All of one atom's couplings add up to: Np +0.09 meV.", "Cooled in UppASD, the model ends in a spiral with a period of about 17 Å, 0.03 meV per spin below this order. That gain is 36.5% of the cooled state's energy. In that state the Np–Np pairs at 6.96 Å that are parallel in this order have a mean cosine of −0.77, and the Np–Np pairs at 7.07 Å that are parallel in this order have a mean cosine of +0.34.", "In a classical Monte Carlo (UppASD) the cooled state orders at 0.34 K, against 0.56 K in mean field. That state isn't the collinear order that was calculated. The Curie–Weiss temperature is +0.36 K for these classical spins.", "The remaining notes are on the crystal's structure and ground state.", "The magnetic order is undecided, since the lowest states are too close to rank with confidence."]}, "run_times": {"this_property": ["r²SCAN+rVV10 single point, 14 runs (spin-polarised): from 4.4 min (16 atoms, 24 k-points) to 15 min (32 atoms, 10 k-points) on 16 vCPUs (Intel Xeon), summing to 2.0 h.", "r²SCAN+rVV10 single point, 2 runs (16 atoms, 18 k-points, spin-polarised): 9.8 to 14 min each on 4 vCPUs (Intel Xeon).", "UppASD, classical Heisenberg Monte Carlo temperature scan with the model's ground state (1 spin and 7 couplings per cell, supercells of some thousands of spins): 54 s on 16 vCPUs (Intel Xeon).", "Together these used 34 vCPU-hours."]}}